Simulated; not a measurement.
{"formula": "Cu2Zn", "space_group": "Cmcm", "property": "optical response and colour of a metal", "method": {"name": "r²SCAN", "program": "dft", "known_error": "In our tests on 21 metals, its reflectance near 633 nm missed the measured one by 4 percentage points in the median, but by 19 to 28 in copper, TiN and AuAl₂, and in an earlier test by 38 in VN."}, "notes": ["The spectrum is that of independent particles, without local fields or spin–orbit coupling. The free electrons' damping isn't calculated, but taken as 0.1 eV. The transitions between bands are smeared by 0.1 eV, and their lifetimes, which would smooth peaks and dips, are left out.", "A reflectance is a flat surface's at normal incidence, and the colour is that of its mirror reflection in daylight. They and ε are means over polarisations. The film is free-standing and has that mean ε, and the sunlight is AM1.5G. The sphere is far smaller than the wavelength, and a value for a range is a mean over photon energy.", "r²SCAN puts the filled d bands of Cu too high, so any transitions from them begin too low, in a true metal by some tenths of an eV.", "The lowest plasmon is taken as the first energy at which ε₁ rises through zero with an ε₂ under 2, or under 5 if that zero is sharp. The strongest peak of energy loss can lie far higher. Over 8 eV ε₁ often grazes zero, so the plasmon can be many eV wide, and another zero could have counted. Its energy hasn't been tested against measurement."], "values": {"unscreened_plasma_energy_of_free_electrons_eV": 8.76, "least_unscreened_plasma_energy_over_polarisations_eV": 8.15, "polarisation_of_plasmon_and_onset": "along c", "lowest_plasmon_eV": 12.27, "interband_onset_eV": null, "reflectance_percent": {"450 nm": 59, "550 nm": 84, "633 nm": 90, "650 nm": 91}, "permittivity_at_633_nm": {"ε1": -22, "ε2": 6.5}, "interband_ε2": {"0.5 eV": 18, "0.75 eV": 11, "1 eV": 21, "1.25 eV": 25, "1.5 eV": 25, "2 eV": 4.9, "3 eV": 6.3, "5 eV": 6.6}, "plasmonic_quality_−ε1/ε2_at_633_nm": 3.4, "colour_CIELAB": {"L*": 93, "a*": 0, "b*": 19, "C*": 19}, "sunlight_absorbed_by_an_opaque_piece_percent": 18, "daylight_through_a_10_nm_film_percent": 42, "width_of_hyperbolic_range_eV": 0.0, "absorption_of_a_small_sphere_in_water_um2_per_um3": {"400 to 700 nm": 24, "700 to 1350 nm": 1.5}, "mean_interband_ε2_from_800_to_2500_nm": 20}, "structure": {"cell": {"a": 7.711, "b": 4.446, "c": 4.224}, "sites": [["Cu", "8g", 0.1681, 0.1685, 0.25], ["Zn", "4c", 0, 0.6759, 0.25]], "relaxed_in": "r²SCAN", "starting_structure": "a calculated one from the Alexandria database"}, "ground_state": {"method": "r²SCAN", "program": "dft", "energy_above_hull_meV_per_atom": 5, "magnetic_order": "none"}, "notes_on_the_results": {"notes": ["The free electrons' plasma energy is 8.76 eV (8.2 along a, 8.3 along b and 9.8 along c). The plasmon is given for light polarised along c, where the crystal conducts best. With the transitions between bands, the lowest plasmon lies at 12.27 eV, where that polarisation's ε₁ rises through zero and ε₂, with the free electrons' part, is 1.3. By axis, the lowest plasmons are: 3.61 eV along a, none under 8 eV (a zero at 3.57 eV is too damped) along b and none under 8 eV along c.", "Up to 8 eV, the mean ε₂ of the transitions between bands has local peaks of 26 at 1.4 eV and 8.6 at 4.0 eV. For light polarised along c, the ε₂ of the transitions between bands is already over 1 at 0.3 eV, the lowest energy that is looked at, so no onset is given. But it falls under 1 higher up. Counting only energies below 5 eV, it stays there longest from 1.20 eV, and that stretch ends at 2.17 eV. A clear window, in which it stays under 1 just above the plasmon, is looked for only where the plasmon lies under 5 eV.", "At 633 nm, depending on the polarisation, it reflects 89% along a, 88% along b and 95% along c, a contrast of 8 points by the unrounded values.", "Between 0.5 and 5 eV, a small sphere of it in water absorbs with its most prominent peak at 3.36 eV, where its cross-section for each volume is 64 μm² per μm³ and ε is −2.8 + 4.7i for the polarisation that absorbs most. By 5 eV that cross-section has risen further, to 80. The sphere's plasmon needs ε₁ near −3.5 and a small ε₂.", "From 3.58 eV to 3.93 eV, ε₁ is negative for one polarisation and positive for another. But to count as hyperbolic it has to be larger in size than ε₂ in both, and no such range is 0.05 eV wide. Within that stretch it comes nearest at 3.75 eV, where ε is 1.4 + 6.9i along a, −0.02 + 8.0i along b and −1.7 + 8.4i along c."]}, "run_times": {"this_property": ["r²SCAN single point with independent-particle optics (6 atoms, 900 k-points, 450-point k-mesh for the optics, 76 bands, k·p interpolation between the k-points): 70 s on 4 vCPUs (AMD EPYC)."]}}